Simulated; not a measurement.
{"formula": "Sr2CdAsP", "space_group": "Cmc2_1", "property": "relaxed structure and formation energy", "method": {"name": "r²SCAN+rVV10", "program": "dft"}, "notes": ["A learned potential took the relaxation's first steps, and DFT finished it. No distortion of lower symmetry was looked for, except any that an order of spins or orbitals brings, so the crystal may be unstable against one.", "The hull is built from a list of measured and predicted phases of these elements, in the same method. Most of those were relaxed by a learned potential and then loosely by DFT, which in a few left the potential's cell as it was.", "A label such as Sr1 counts that element's sites, in the structure's order.", "Our list of phases has no other structure of this formula, so none was compared."], "caution": "Some of these results are doubtful; see the notes after them.", "values": {"formation_energy_eV_per_atom": -1.131, "energy_above_hull_meV_per_atom": 0, "cohesive_energy_eV_per_atom": 3.5, "band_gap_eV": 1.08, "gap_is_direct": true, "least_direct_gap_eV": 1.08, "density_g_per_cm3": 4.73, "volume_Å3_per_atom": 27.64, "magnetic_order": "none", "dimensions_of_bonding": 3, "is_polar": true, "nearest_neighbours_Å": {"Cd–P": 2.62, "Cd–As": 2.81, "Sr–P": 2.98}, "neighbours": {"Sr1": "1 P at 2.98 Å, 4 As at 3.17 Å and 2 Cd at 3.34 Å", "Sr2": "3 P (1 at 3.04 and 2 at 3.06 Å) and 2 As at 3.25 Å [SrP₃As₂ square pyramid]", "Cd": "2 P at 2.62 Å, 2 As at 2.81 and 2.87 Å and 2 Sr at 3.34 Å [CdP₂As₂ tetrahedron, angles 100 to 113°]", "As": "2 Cd at 2.81 and 2.87 Å (123° apart) and 6 Sr (4 at 3.17 and 2 at 3.25 Å)", "P": "2 Cd at 2.62 Å (113° apart) and 4 Sr (1 at 2.98, 1 at 3.04 and 2 at 3.06 Å)"}, "shortest_distances_of_other_pairs_Å": {"Sr–Sr": 3.88}, "lowest_mixture_of_other_formulas": [{"formula": "Sr2CdAs2", "space_group": "Cmc2_1", "share_of_atoms": 0.5, "formation_energy_eV_per_atom": -1.153, "structure_is_from": "the Materials Project"}, {"formula": "Sr2CdP2", "space_group": "Cmc2_1", "share_of_atoms": 0.5, "formation_energy_eV_per_atom": -1.1, "structure_is_by_analogy": true}], "energy_above_that_mixture_meV_per_atom": -4}, "structure": {"cell": {"a": 4.378, "b": 16.57, "c": 7.619}, "sites": [["Sr", "4a", 0, 0.0375, 0], ["Sr", "4a", 0, 0.2069, 0.3516], ["Cd", "4a", 0, 0.4032, 0.1574], ["As", "4a", 0, 0.4358, 0.7955], ["P", "4a", 0, 0.1741, 0.7447]], "relaxed_in": "r²SCAN+rVV10", "before_relaxation": {"source": "a calculated one, made by putting other elements into a structure from the Materials Project or the Crystallography Open Database and relaxing it with the learned potential PET-OMat", "space_group": "Cmc2_1", "cell": {"a": 4.414, "b": 16.753, "c": 7.687}, "sites": [["Sr", "4a", 0, 0.038, 0], ["Sr", "4a", 0, 0.2067, 0.3559], ["Cd", "4a", 0, 0.4027, 0.1594], ["As", "4a", 0, 0.4356, 0.797], ["P", "4a", 0, 0.1757, 0.7476]]}}, "notes_on_the_results": {"notes": ["Through its 4 As and 1 P, Sr1 shares edges with 6 Sr and 4 Cd, and corners with 11 Sr (Sr–P/As–Sr 108 to 142°) and 2 Cd. Through its 2 As and 3 P, Sr2 shares edges with 4 Sr and 3 Cd, and corners with 11 Sr (Sr–P/As–Sr 98 to 142°) and 4 Cd. Through its 2 As and 2 P, Cd shares edges with 7 Sr, and corners with 6 Sr and 4 Cd (Cd–P/As–Cd 113 to 123°).", "The formation energy is relative to fcc Sr (ferromagnetic in r²SCAN+rVV10, unlike the real metal; the moments lower that metal by about 8 meV per Sr atom), hcp Cd, grey As and black P (measured enthalpies usually start from red P or else from white P, which lies higher).", "No moments survive from a start with parallel spins.", "The band gap is direct, at Γ.", "At its size, the gap in r²SCAN+rVV10 is typically 20 to 40% too narrow, by our tests, and can be under half the real one."], "on_the_method": {"known_error": "On compounds with a large volume per atom in our tests, it missed measured formation enthalpies by 0.06 eV per atom and volumes by 1.7% on average. Its competing phases and elements may have used any of our builds. Put on one zero, their energies agreed within 0.13 meV per atom in nine of ten, but about one magnetic run in fifty ended in another state."}}, "run_times": {"relaxation_and_ground_state": ["The learned potential PET-MAD, first guess at the structure, which DFT may not use (10 atoms): 11 s on 4 vCPUs (Intel Xeon).", "r²SCAN+rVV10 single point, 2 runs (10 atoms): 14 s (45 k-points, spin-polarised) and 25 s (160 k-points) on 4 vCPUs.", "r²SCAN+rVV10 relaxation (10 atoms, 45 k-points, 6 steps): 18 s on 4 vCPUs (AMD EPYC).", "r²SCAN+rVV10 single point with band energies, 2 runs (10 atoms, 40 k-points): 7 s (bands at 4 k-points) and 21 s (bands at 45 k-points) on 4 vCPUs (AMD EPYC).", "Together these used 6.4 vCPU-minutes."]}}